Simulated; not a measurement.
{"title": "The residual resistivity of RuAl (CsCl type) with Mg on sites of Ru, 6.1 for each 100 of all its sites, which is 12% of its Ru sites", "composition, at.%": {"Ru": 43.9, "Al": 50.0, "Mg": 6.1}, "the perfect crystal": "RuAl (CsCl type), Pm-3m (221)", "series": ["The residual resistivity of RuAl (CsCl type) with Mg on sites of Ru", "The residual resistivity of RuAl (CsCl type) with defects, about 6 for each 100 of all the crystal's sites", "The residual resistivity of aluminides with Mg on sites of the other element, about 6 for each 100 of all the crystal's sites"], "method": "The Kubo–Greenwood formula, summed by our own script on the levels and velocities of plane-wave PAW DFT in VASP 6.6.1, in r²SCAN, PBEsol and LDA, all on structures that PBEsol relaxed at 400 eV on 2×2×2 k-points. Each method has one self-consistent run on each cell, on 8 other inequivalent k-points, at 400 eV, with a Gaussian smearing of 0.1 eV and the PBE PAW datasets Mg, Al and Ru. The runs have no spin, and no moments were tried. A periodic cell conducts perfectly by itself, so each one's conductivity, as a mean over directions, was summed with an added scattering rate η of 0.1 to 0.5 eV (a Lorentzian's half width), and fitted to 1/(ρ + aη) + cη. The result is the cells' mean ρ, and the extrapolation is our own. The atoms are at rest, so it leaves out phonons, as well as grain boundaries, surfaces, spin–orbit coupling and localisation beyond the cell.", "structures found by": "Three supercells of different shapes each had 106 Ru and 106 Al sites. In each, 13 random Ru atoms were replaced by Mg. Each cell was shaken and relaxed on the learned potential PET-MAD, and PBEsol then relaxed its atoms and its cell. The disorder is frozen in, and wasn't annealed. We didn't calculate whether the crystal would hold so much, or would hold it in this form, so a real film may instead have other defects, clusters or a second phase.", "our tests": "We compared about 680 of our results with about 3 defects for each 100 sites, in PBEsol, with the dilute limit by another method and program, which they needn't match exactly. In hosts with ample carriers, about 530 defects with no spin gave a median of 0.99 times that limit, with four fifths between 0.78 and 1.22 times, and all between 0.3 and 2.5. Another 70 weak scatterers, whose limit is under 5 µΩ·cm, gave 0.8 to 2.3 times, and 34 that were run with spin 0.2 to 1.9. In semimetals and other hosts with few carriers, 46 gave 0.1 to 3.3 times. That leaves out the cases that we call unresolved and ten whose guests lay in another place, and no larger amount was compared. The functionals share these errors, so their spread is no bound on them.", "lab check": "This method narrowly passed its lab check on crystals. r²SCAN (or PBEsol, for three with moments) was off by a factor of 1.32 on average, where our limit for passing is 1.35, against the measured residual resistivities of 21 crystals with 2 to 26% of vacancies or solutes. It gave 0.6 to 1.3 times the measured value, but 3.5 times for one nitride whose perfect crystal is unstable. It put in the right order all ten pairs that differ only in amount, and whose measured values differ by over 20%. None had interstitials or exchanged atoms, and none was of NiAl, TiN, Ru, Mo, Rh or Ir.", "results": {"r²SCAN": {"the residual resistivity, in µΩ·cm": 57.9, "the same from each cell alone, µΩ·cm": [55.9, 60.0, 57.9], "the same from η of 0.2 to 0.6 eV, µΩ·cm": 62.0, "the same for the perfect crystal, which should give zero, µΩ·cm": 0.2, "states at the Fermi level, per eV and atom": 0.55, "the perfect crystal's states there": 0.78}, "PBEsol": {"the residual resistivity, in µΩ·cm": 57.9, "the same from each cell alone, µΩ·cm": [56.2, 59.4, 58.1], "the same from η of 0.2 to 0.6 eV, µΩ·cm": 61.7, "the same for the perfect crystal, which should give zero, µΩ·cm": 0.2, "states at the Fermi level, per eV and atom": 0.6, "the perfect crystal's states there": 0.81}, "LDA": {"the residual resistivity, in µΩ·cm": 57.7, "the same from each cell alone, µΩ·cm": [56.0, 59.2, 57.9], "the same from η of 0.2 to 0.6 eV, µΩ·cm": 61.5, "the same for the perfect crystal, which should give zero, µΩ·cm": 0.2, "states at the Fermi level, per eV and atom": 0.6, "the perfect crystal's states there": 0.81}}, "the methods' range, as % of their mean": 0, "the resistivity over the number of defects for each 100 of all the sites, µΩ·cm": {"r²SCAN": 9.4, "PBEsol": 9.4, "LDA": 9.4}, "the relaxed cells, in PBEsol": {"density, g/cm³": 7.26, "the perfect crystal's density, g/cm³": 8.06, "swelling over the perfect crystal with as many sites, % by volume (unsure by 0.5 points or more)": 2.9, "the largest principal strain of any cell against the perfect crystal, at equal volumes, % (unsure by up to 2 points)": 0.4, "rms move of the atoms from their sites, Å": 0.12, "shortest and typical distance from an atom of the first element to the nearest of the second, Å": {"Mg–Mg": [2.98, 3.83], "Mg–Ru": [2.78, 2.84], "Mg–Al": [2.59, 2.68], "Ru–Ru": [2.86, 2.97], "Ru–Al": [2.44, 2.51], "Al–Al": [2.66, 2.84]}}, "the first cell": {"vectors, Å": [[0.006, -12.047, 6.017], [3.0, -6.022, -12.029], [14.975, 3.003, 3.006]], "atoms, Å": [["Mg", 3.02, -9.05, -0.02], ["Mg", 3.01, -5.88, -0.08], ["Mg", 5.97, -15.11, -6.03], ["Mg", 6.03, -9.06, 3.06], ["Mg", 5.98, -6.14, -6.06], ["Mg", 5.93, -3.04, -6.06], ["Mg", 9.08, -11.96, -3.0], ["Mg", 9.02, -11.96, 3.05], ["Mg", 9.02, -3.04, -2.97], ["Mg", 14.92, -15.1, -2.98], ["Mg", 14.97, -9.07, 3.02], ["Mg", 14.98, -6.0, 6.05], ["Mg", 14.96, -0.02, 3.03], ["Al", 4.49, -10.53, -7.47], ["Al", 4.43, -16.7, -4.44], ["Al", 4.45, -13.45, -4.46], ["Al", 4.43, -13.46, -1.64], ["Al", 4.48, -10.52, -4.51], ["Al", 4.56, -10.61, -1.63], ["Al", 4.51, -10.71, 1.52], ["Al", 4.52, -10.74, 4.56], ["Al", 4.37, -7.63, -7.6], ["Al", 4.39, -7.62, -4.44], ["Al", 4.65, -7.51, -1.67], ["Al", 4.55, -7.42, 1.63], ["Al", 4.53, -7.32, 4.57], ["Al", 4.32, -4.54, -7.68], ["Al", 4.35, -4.54, -4.39], ["Al", 4.62, -4.42, -1.64], ["Al", 4.56, -4.44, 1.62], ["Al", 7.52, -10.52, -7.49], ["Al", 4.46, -13.48, 1.59], ["Al", 4.51, -1.53, -1.48], ["Al", 4.49, -1.55, 1.53], ["Al", 7.56, -16.65, -4.41], ["Al", 7.5, -13.55, -4.5], ["Al", 7.51, -13.55, -1.54], ["Al", 7.44, -10.44, -4.61], ["Al", 7.39, -10.45, -1.44], ["Al", 7.47, -10.54, 1.29], ["Al", 7.47, -10.54, 4.75], ["Al", 7.62, -7.64, -7.62], ["Al", 7.62, -7.62, -4.42], ["Al", 7.48, -7.53, -1.51], ["Al", 7.55, -7.46, 1.42], ["Al", 7.57, -7.45, 4.61], ["Al", 10.59, -13.63, -4.6], ["Al", 7.69, -4.51, -7.67], ["Al", 7.61, -4.66, -4.46], ["Al", 7.4, -4.63, -1.45], ["Al", 7.52, -4.53, 1.46], ["Al", 10.53, -10.52, -7.5], ["Al", 7.46, -13.41, 1.36], ["Al", 7.33, -1.54, -1.35], ["Al", 7.53, -1.54, 1.47], ["Al", 10.52, -7.55, -7.53], ["Al", 7.51, 1.5, 1.51], ["Al", 10.57, -13.68, -1.44], ["Al", 10.61, -10.43, -4.6], ["Al", 10.6, -10.41, -1.41], ["Al", 10.54, -10.42, 1.41], ["Al", 10.57, -10.44, 4.6], ["Al", 10.48, -7.56, -4.5], ["Al", 10.51, -7.55, -1.49], ["Al", 10.47, -7.53, 1.52], ["Al", 10.48, -7.51, 4.49], ["Al", 13.41, -13.45, -4.57], ["Al", 10.51, -4.54, -7.53], ["Al", 10.54, -4.63, -4.6], ["Al", 10.58, -4.61, -1.44], ["Al", 10.48, -4.53, 1.5], ["Al", 10.51, -4.52, 4.47], ["Al", 10.6, -1.52, -4.68], ["Al", 10.64, -1.53, -1.36], ["Al", 10.48, -1.53, 1.49], ["Al", 13.52, -7.53, -7.55], ["Al", 10.4, 1.41, 1.42], ["Al", 13.39, -13.46, -1.43], ["Al", 13.48, -10.54, -4.46], ["Al", 13.47, -10.57, -1.51], ["Al", 13.39, -10.65, 1.44], ["Al", 13.35, -10.62, 4.54], ["Al", 13.49, -7.54, -4.48], ["Al", 13.46, -7.51, -1.51], ["Al", 13.44, -7.44, 1.48], ["Al", 13.31, -7.51, 4.52], ["Al", 13.49, -7.55, 7.55], ["Al", 13.42, -4.65, -7.44], ["Al", 13.47, -4.54, -4.49], ["Al", 13.46, -4.51, -1.54], ["Al", 13.51, -4.51, 1.52], ["Al", 13.42, -4.43, 4.41], ["Al", 16.39, -10.48, -4.37], ["Al", 13.45, -1.48, -4.49], ["Al", 13.44, -1.5, -1.55], ["Al", 13.43, -1.58, 1.4], ["Al", 13.36, -1.59, 4.59], ["Al", 13.48, 1.51, 1.32], ["Al", 16.41, -4.56, -7.31], ["Al", 16.53, -13.5, -1.44], ["Al", 16.46, -10.56, -1.51], ["Al", 16.55, -10.64, 1.41], ["Al", 1.62, -13.62, 1.55], ["Al", 16.43, -7.55, -4.46], ["Al", 16.46, -7.52, -1.5], ["Al", 1.45, -10.54, -1.67], ["Al", 1.63, -10.62, 1.63], ["Al", 1.45, -10.76, 4.55], ["Al", 16.43, -4.52, -4.47], ["Al", 16.46, -4.51, -1.51], ["Al", 1.32, -7.51, -1.64], ["Al", 1.46, -7.4, 1.59], ["Al", 4.51, -13.35, -7.49], ["Al", 16.47, -1.49, -4.51], ["Al", 1.52, -4.51, -4.56], ["Al", 1.46, -4.48, -1.73], ["Al", 1.5, -4.51, 1.72], ["Al", 1.56, -1.47, -1.57], ["Al", 4.57, -7.5, -10.4], ["Ru", 17.91, -9.07, -5.99], ["Ru", 14.86, 2.86, 3.02], ["Ru", 3.1, -15.09, -6.09], ["Ru", 3.03, -15.04, -3.08], ["Ru", 2.98, -12.04, -5.99], ["Ru", 2.95, -12.01, -3.02], ["Ru", 2.93, -12.01, -0.03], ["Ru", 3.04, -12.04, 3.05], ["Ru", 2.94, -9.08, -9.02], ["Ru", 2.97, -9.03, -6.0], ["Ru", 2.98, -9.02, -2.93], ["Ru", 3.05, -9.02, 3.08], ["Ru", 2.93, -6.07, -9.02], ["Ru", 3.05, -6.02, -6.02], ["Ru", 2.99, -6.05, -2.93], ["Ru", 3.03, -6.02, 3.0], ["Ru", 3.11, -3.0, -6.04], ["Ru", 3.03, -3.0, -2.99], ["Ru", 2.9, -3.1, 0.0], ["Ru", 2.96, -0.02, 0.07], ["Ru", 6.01, -15.08, -3.01], ["Ru", 6.01, -12.04, -5.97], ["Ru", 6.09, -12.05, -3.04], ["Ru", 5.94, -12.09, -0.05], ["Ru", 6.16, -12.0, 3.0], ["Ru", 6.0, -9.05, -8.99], ["Ru", 5.98, -8.92, -6.03], ["Ru", 6.02, -9.04, -3.03], ["Ru", 5.83, -9.0, 0.07], ["Ru", 5.88, -9.01, 5.98], ["Ru", 6.02, -6.02, -8.89], ["Ru", 6.01, -6.01, -3.14], ["Ru", 5.89, -6.04, 0.0], ["Ru", 6.07, -6.03, 3.03], ["Ru", 6.14, -2.99, -3.15], ["Ru", 5.95, -3.06, 0.01], ["Ru", 6.08, -3.03, 2.99], ["Ru", 5.96, -0.02, 0.05], ["Ru", 9.05, -14.98, -3.03], ["Ru", 9.03, -12.02, -5.92], ["Ru", 9.01, -12.05, -0.08], ["Ru", 9.02, -9.03, -6.02], ["Ru", 9.02, -9.14, -2.98], ["Ru", 8.97, -9.02, -0.01], ["Ru", 8.88, -9.12, 3.01], ["Ru", 9.02, -9.04, 6.0], ["Ru", 9.07, -6.07, -9.04], ["Ru", 8.95, -6.05, -6.04], ["Ru", 9.03, -6.02, -2.97], ["Ru", 9.0, -6.02, -0.03], ["Ru", 8.99, -6.04, 3.0], ["Ru", 8.9, -3.02, -5.95], ["Ru", 8.99, -3.04, -0.1], ["Ru", 9.01, -3.02, 3.0], ["Ru", 9.0, -0.05, -0.08], ["Ru", 12.08, -15.08, -3.01], ["Ru", 12.02, -12.0, -6.02], ["Ru", 11.91, -12.05, -3.01], ["Ru", 11.95, -12.03, -0.03], ["Ru", 11.85, -12.04, 3.0], ["Ru", 12.05, -9.0, -6.05], ["Ru", 12.0, -9.03, -3.0], ["Ru", 12.04, -8.98, 0.02], ["Ru", 12.03, -9.04, 2.99], ["Ru", 11.97, -8.98, 6.09], ["Ru", 12.01, -6.05, -9.04], ["Ru", 11.98, -6.1, -6.01], ["Ru", 11.97, -6.04, -3.02], ["Ru", 11.99, -6.03, 0.02], ["Ru", 12.01, -6.01, 3.0], ["Ru", 12.03, -5.98, 6.05], ["Ru", 12.02, -3.07, -6.01], ["Ru", 11.89, -3.02, -3.03], ["Ru", 11.99, -3.07, 0.01], ["Ru", 11.99, -2.98, 2.97], ["Ru", 11.98, -0.01, 0.04], ["Ru", 12.07, 0.06, 3.0], ["Ru", 14.99, -12.13, -2.99], ["Ru", 14.97, -12.06, 0.0], ["Ru", 14.98, -11.97, 3.01], ["Ru", 14.95, -9.08, -5.98], ["Ru", 14.94, -9.02, -2.95], ["Ru", 14.93, -9.07, 0.04], ["Ru", 14.95, -9.01, 5.92], ["Ru", 14.95, -6.05, -5.97], ["Ru", 14.97, -6.02, -2.98], ["Ru", 14.93, -6.03, -0.02], ["Ru", 15.11, -6.08, 3.12], ["Ru", 14.92, -2.99, -6.03], ["Ru", 14.96, -3.0, -3.02], ["Ru", 14.94, -2.99, -0.07], ["Ru", 15.07, -2.91, 3.0], ["Ru", 14.97, 0.02, -0.05]]}, "run_times": ["relaxations with the learned potential PET-MAD, and not DFT, 4 runs (212 atoms): 23 to 30 s each on 4 vCPUs (AMD EPYC).", "PBEsol relaxation, in VASP, 4 runs (212 atoms): 563 to 1,505 s each on 32 vCPUs (AMD EPYC).", "r²SCAN single point with optical matrix elements, in VASP, 6 runs (212 atoms): 1,900 to 2,964 s each on 32 vCPUs (AMD EPYC).", "PBEsol single point with optical matrix elements, in VASP, 6 runs (212 atoms): 965 to 2,095 s each on 32 vCPUs (AMD EPYC, Intel Xeon).", "LDA single point with optical matrix elements, in VASP, 6 runs (212 atoms): 1,107 to 2,676 s each on 32 vCPUs (AMD EPYC)."]}